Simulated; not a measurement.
{"formula": "Ni2GaO4", "space_group": "Fd-3m", "property": "magnetic moments under pressure", "method": {"name": "r²SCAN+U (U = 2.4 eV on Ni), from cells of slightly less and more volume with the shape and atoms relaxed, at 0 K", "program": "dft", "known_error": "In our tests of r²SCAN on three strongly magnetic metals, the net moment's fall with pressure was within 12% of the measured one in two of them, but three times too small in YFe₂, and in 29 crystals whose d ln m/d ln V was 1 or more, another meta-GGA found no magnetic order in half, and typically differed by a factor of two in the rest."}, "notes": ["The remaining notes are on the crystal's structure and ground state.", "r²SCAN+U can choose the wrong magnetic order, or give one to a crystal that really has none."], "caution": "The crystal's structure or ground state is in some doubt; see the notes after the results.", "values": {"log_moment_slope_with_log_volume": 0.58, "hydrostatic_bulk_modulus_GPa": 203}, "structure": {"origin_choice": 2, "cell": {"a": 8.224}, "sites": [["Ni", "16c", 0, 0, 0], ["Ga", "8b", 0.375, 0.375, 0.375], ["O", "32e", 0.2439, 0.2439, 0.2439]], "relaxed_in": "r²SCAN+U (U = 2.4 eV on Ni)", "starting_structure": "a calculated one from the Open Quantum Materials Database"}, "ground_state": {"method": "r²SCAN+U", "program": "dft", "energy_above_hull_meV_per_atom": 14, "magnetic_order": "ferromagnetic"}, "notes_on_the_results": {"notes": ["With 2% less and more volume (steps of 0.02 in ln V), and the shape and atoms relaxed, in the same magnetic order, the pressure changes by +4.24 and −3.87 GPa, which is a bulk modulus of 203 GPa.", "The integral of the spin density's size, which is 0.48 μB per atom, changes by −1.13% when squeezed and by +1.18% when stretched, so d ln m/d ln V is 0.58. The net moment doesn't change.", "The remaining notes are on the crystal's structure and ground state.", "Learned potentials relaxed some other structures of this formula and put them higher, and DFT didn't calculate them, so one may still be lower.", "The crystal comes out as a metal with its U, which suits insulators: a U favours moments, and an order of charges or orbitals that would open a gap can be missed."]}, "run_times": {"this_property": ["r²SCAN+U relaxation in a fixed cell, 3 runs (14 atoms, 9×9×9 k-mesh, spin-polarised, 3 steps): 12 to 15 s each on 16 vCPUs (AMD EPYC), summing to 41 s."]}}